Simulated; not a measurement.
{"formula": "Li3CeAs2", "space_group": "P-3m1", "property": "magnetic ground state among collinear orders", "method": {"name": "r²SCAN", "program": "dft", "known_error": "On compounds of Ce, Yb and the actinides in our tests, it told rightly whether a magnet has a net moment or is an antiferromagnet in 29 of 41, and gave moments to 30 of 43 that have no magnetic order. Its competing phases and elements may have used any of our builds. Put on one zero, their energies agreed within 0.13 meV per atom in nine of ten, but about one magnetic run in fifty ended in another state."}, "notes": ["The moments are spins alone, and a site's is that within a sphere whose radius is about 0.4 of its atom's shortest bond.", "r²SCAN leaves the 4f electron of trivalent Ce at the Fermi level, which can make an insulator a metal. A partly filled 4f shell has several states in r²SCAN, and a calculation can end in one that is up to 0.1 eV per atom above the lowest.", "In our tests on intermetallic compounds and pnictides of trivalent Ce, HSE06 narrowed the gap in over a third, and widened it in most others. So the gap in r²SCAN can be too wide as well as too narrow.", "The nearest spins form triangles, whose three spins can't all be opposed. So a non-collinear order, which this search leaves out, may be lower.", "The moment on Ce is the spin alone, without the orbital moment, which opposes the spin and is usually larger."], "caution": "Some of these results are doubtful; see the notes after them.", "values": {"magnetic_order": "antiferromagnetic", "kind_of_order_is_decided_in_this_method": false, "net_moment_μB_per_formula_unit": 0.0, "site_moments_μB": {"Ce": [1.02, -1.02]}, "list_of_orders": [{"order": "the ground state's order (spins opposed in 2/3 of the Ce–Ce pairs at 4.32 Å, none at 6.99 Å and 1/3 at 7.48 Å)", "energy_meV_per_magnetic_atom": -0.7}, {"order": "spins opposed in none of the Ce–Ce pairs at 4.32 Å, all at 6.99 Å and none at 7.48 Å", "energy_meV_per_magnetic_atom": -0.6}, {"order": "spins opposed in 2/3 of the Ce–Ce pairs at 4.32 Å, all at 6.99 Å and 1/3 at 7.48 Å", "energy_meV_per_magnetic_atom": -0.5}, {"order": "spins opposed in 2/3 of the Ce–Ce pairs at 4.32 Å, none at 6.99 Å and 2/3 at 7.48 Å", "energy_meV_per_magnetic_atom": -0.3}, {"order": "parallel spins", "energy_meV_per_magnetic_atom": 0}]}, "structure": {"cell": {"a": 4.321, "c": 6.994}, "sites": [["Li", "1a", 0, 0, 0], ["Li", "2d", "1/3", "2/3", 0.1408], ["Ce", "1b", 0, 0, 0.5], ["As", "2d", "1/3", "2/3", 0.7583]], "relaxed_in": "r²SCAN", "starting_structure": "a calculated one from the Open Quantum Materials Database"}, "ground_state": {"method": "r²SCAN", "program": "dft", "energy_above_hull_meV_per_atom": 0}, "notes_on_the_results": {"notes": ["By their coarse meshes of k-points, the list's energies can be several meV off.", "The lowest orders that were compared lie within 1 meV per magnetic atom of each other, so in this method the crystal would order only below about 10 K, if at all, unless other pairs of spins couple more strongly.", "The magnetic order is undecided, since the lowest states are too close to rank with confidence. One of them has a net moment of 1.0 μB per formula unit, and the values are for another. Spins are opposed in 2/3 of the Ce–Ce pairs at 4.32 Å. The spins form (110) layers 2.2 Å apart, two up and two down.", "This is the lowest state found from seven collinear starts. The list's distances and energies, per Ce, are from rougher runs with fewer k-points, on the structure relaxed from parallel spins. With the full k-points, and relaxed only where that promised a gain, this state lies 0.6 meV per Ce below parallel spins. Relaxing this order promised next to no gain, so its structure is the one to which the parallel start relaxed. The gap depends on the order: in r²SCAN and on the same k-points, another state, with a net moment of 1.0 μB per formula unit, has a gap that is 0.11 eV narrower. The list leaves out further states, from 0.0 up."]}}